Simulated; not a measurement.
{"formula": "RbKFe2S4", "space_group": "C2", "property": "effective masses", "method": {"name": "r²SCAN+rVV10 without spin–orbit coupling or phonons, as the bare bands' conductivity masses, averaged over each edge's carriers at 300 K", "program": "The DFT code and BoltzTraP2 26.3.1"}, "notes": ["A carrier's mass is the harmonic mean over directions.", "The distance to the next band is the least at one k-point, among the states within 0.1 eV of the edge.", "A density-of-states mass is that of one band with both spins which would hold as many carriers.", "The moments are held in their order, which a real crystal may have lost at 300 K. Another order, even of nearly the same energy, can halve or double a heavy mass.", "Coordinates of k are in the reciprocal axes of the conventional cell.", "The remaining notes are on the crystal's structure and ground state.", "Without a U, the gap in r²SCAN+rVV10 of a compound with moments on an open d shell can be several times too narrow.", "r²SCAN+rVV10 can choose the wrong magnetic order, or give one to a crystal that really has none."], "caution": "Some of these results are doubtful; see the notes after them.", "structure": {"cell": {"a": 7.055, "b": 11.414, "c": 5.419, "beta": 112.82}, "sites": [["Rb", "2a", 0, 0, 0], ["K", "2b", 0, 0.2858, 0.5], ["Fe", "2a", 0, 0.6415, 0], ["Fe", "2b", 0, 0.6477, 0.5], ["S", "4c", 0.192, 0.5354, 0.3522], ["S", "4c", 0.1965, 0.752, 0.8543]], "relaxed_in": "r²SCAN+rVV10", "starting_structure": "a calculated one from the Open Quantum Materials Database"}, "values": {"electron_mass_mₑ": 4.7, "electron_masses_by_direction_mₑ": {"at 3° from c": 2.1, "at 3° from the normal to the bc plane": 8.6, "along b": 18}, "electron_density_of_states_mass_mₑ": 5.0, "effective_density_of_conduction_states_at_300_K_per_cm3": 2.8e+20, "conduction_bottom_at": "zone-boundary point k = (0, 1, 0)", "distance_to_the_next_conduction_band_of_its_spin_eV": 0.04, "distance_to_the_conduction_bottom_of_the_other_spin_eV": 0.0, "hole_mass_mₑ": 1.3, "hole_masses_by_direction_mₑ": {"at 13° from c": 0.75, "along b": 1.4, "at 13° from the normal to the bc plane": 5.5}, "hole_density_of_states_mass_mₑ": 1.8, "effective_density_of_valence_states_at_300_K_per_cm3": 6e+19, "valence_top_at": "zone-boundary point k = (0, 0, 0.5)", "distance_to_the_next_valence_band_of_its_spin_eV": 0.19, "distance_to_the_valence_top_of_the_other_spin_eV": 0.02}, "ground_state": {"method": "r²SCAN+rVV10", "program": "dft", "energy_above_hull_meV_per_atom": 3, "magnetic_order": "ferrimagnetic"}, "notes_on_the_results": {"notes": ["The gap of these bands, 1.23 eV, is well under HSE06's, 2.45, but HSE06 can overstate the gaps of such compounds, so either may be the nearer.", "The remaining notes are on the crystal's structure and ground state.", "Its opposed Fe moments are equal, as in an antiferromagnet, and it counts as ferrimagnetic only because no symmetry relates their sites."], "on_the_method": {"known_error": "We have no test on magnets or on bands as narrow as its electrons', whose masses depend strongly on the functional, and whose real carriers often hop as small polarons."}}, "run_times": {"this_property": ["r²SCAN+rVV10 single point with band energies, 6 runs (8 atoms, 192 k-points, spin-polarised): from 16 s (bands at 1 k-point) to 54 s (bands at 295 k-points) on 16 vCPUs (Intel Xeon), summing to 3.2 min.", "BoltzTraP2, band interpolation and Boltzmann transport (8 atoms, 12 bands, 577 irreducible k-points): 14 s on 4 vCPUs (AMD EPYC).", "Together these used 53 vCPU-minutes."]}}